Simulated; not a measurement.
{"formula": "SrLa2TeO7", "space_group": "P2_1/c", "property": "relaxed structure and formation energy", "method": {"name": "r²SCAN", "program": "dft", "known_error": "On oxides and halides in our tests, it missed measured formation enthalpies by 0.07 eV per atom and volumes by 1% on average. Its competing phases and elements may have used any of our builds. Put on one zero, their energies agreed within 0.13 meV per atom in nine of ten, but about one magnetic run in fifty ended in another state."}, "notes": ["A learned potential took the relaxation's first steps, and DFT finished it. No distortion of lower symmetry was looked for, except any that an order of spins or orbitals brings, so the crystal may be unstable against one.", "The values with spin–orbit coupling rest on a further run, with no atom moved. All the others leave it out.", "The hull is built from a list of measured and predicted phases of these elements, in the same method. Most of those were relaxed by a learned potential and then loosely by DFT, which in a few left the potential's cell as it was.", "A label such as La1 counts that element's sites, in the structure's order.", "Our list of phases has no other structure of this formula, so none was compared.", "The gap in r²SCAN is typically 20 to 30% too narrow, by our tests."], "structure": {"cell": {"a": 8.896, "b": 5.767, "c": 12.8, "beta": 105.25}, "sites": [["Sr", "4e", 0.0079, 0.0266, 0.3626], ["La", "4e", 0.298, 0.5191, 0.4203], ["La", "4e", 0.4319, 0.0084, 0.6303], ["Te", "4e", 0.2131, 0.0395, 0.1655], ["O", "4e", 0.002, 0.5387, 0.337], ["O", "4e", 0.1819, 0.2529, 0.5397], ["O", "4e", 0.1969, 0.7338, 0.5753], ["O", "4e", 0.2403, 0.1735, 0.7475], ["O", "4e", 0.2587, 0.6327, 0.8003], ["O", "4e", 0.435, 0.0455, 0.1778], ["O", "4e", 0.4929, 0.24, 0.4907]], "relaxed_in": "r²SCAN", "before_relaxation": {"source": "a guess, made by putting other elements into another crystal's structure, and relaxing or resizing it with learned potentials", "space_group": "P2_1/c", "cell": {"a": 8.907, "b": 5.776, "c": 12.777, "beta": 105.24}, "sites": [["Sr", "4e", 0.0069, 0.0276, 0.3626], ["La", "4e", 0.2974, 0.5196, 0.4207], ["La", "4e", 0.4317, 0.0077, 0.6296], ["Te", "4e", 0.2134, 0.043, 0.1667], ["O", "4e", 0.003, 0.5447, 0.3372], ["O", "4e", 0.182, 0.249, 0.5397], ["O", "4e", 0.1976, 0.7301, 0.5758], ["O", "4e", 0.2413, 0.1681, 0.7485], ["O", "4e", 0.258, 0.6289, 0.8024], ["O", "4e", 0.4352, 0.0491, 0.1786], ["O", "4e", 0.4925, 0.2415, 0.4905]]}}, "values": {"formation_energy_eV_per_atom": -2.855, "energy_above_hull_meV_per_atom": 0, "cohesive_energy_eV_per_atom": 5.75, "band_gap_eV": 3.76, "gap_is_direct": false, "least_direct_gap_eV": 3.86, "density_g_per_cm3": 6.34, "volume_Å3_per_atom": 14.4, "magnetic_order": "none", "formation_energy_with_spin_orbit_eV_per_atom": -2.849, "band_gap_with_spin_orbit_eV": 3.76, "least_direct_gap_with_spin_orbit_eV": 3.85, "dimensions_of_bonding": 3, "is_polar": false, "nearest_neighbours_Å": {"Te–O": 1.91, "La–O": 2.33, "Sr–O": 2.53}, "neighbours": {"Sr": "11 O at 2.53 to 3.35 Å", "La1 and La2": "8 O at 2.33 to 2.97 Å [1 more O at 3.22 to 3.25 Å]", "Te": "6 O (1 at 1.91, 4 at 1.94 and 1 at 1.97 Å) [TeO₆ octahedron, angles 84 to 95°]", "O1": "1 Te at 1.91 Å, 3 Sr (1 at 2.53, 1 at 2.83 and 1 at 2.97 Å) and 1 La at 2.57 Å", "O2": "1 Te at 1.97 Å, 2 La at 2.57 and 2.63 Å and 2 Sr at 2.72 and 2.85 Å", "O3": "1 Te at 1.94 Å, 2 La at 2.57 and 2.69 Å and 2 Sr at 2.57 and 3.27 Å", "O4": "1 Te at 1.94 Å, 2 La at 2.41 and 2.72 Å and 1 Sr at 2.56 Å", "O5": "1 Te at 1.94 Å, 2 La at 2.50 and 2.76 Å and 1 Sr at 2.72 Å", "O6": "1 Te at 1.94 Å and 3 La (1 at 2.45, 1 at 2.64 and 1 at 2.97 Å)", "O7": "4 La (1 at 2.33, 2 at 2.36 and 1 at 2.40 Å)"}, "shortest_distances_of_other_pairs_Å": {"Sr–Te": 3.39, "Sr–Sr": 3.57, "La–La": 3.64, "Sr–La": 3.78}, "lowest_mixture_of_other_formulas": [{"formula": "La2TeO6", "space_group": "P2_12_12_1", "share_of_atoms": 0.409, "formation_energy_eV_per_atom": -2.741, "structure_is_from": "the Materials Project"}, {"formula": "Sr3TeO6", "space_group": "P-1", "share_of_atoms": 0.303, "formation_energy_eV_per_atom": -2.558, "structure_is_from": "the Materials Project"}, {"formula": "La6TeO12", "space_group": "R-3", "share_of_atoms": 0.288, "formation_energy_eV_per_atom": -3.271, "structure_is_by_analogy": true}], "energy_above_that_mixture_meV_per_atom": -17}, "notes_on_the_results": {"notes": ["Through its 11 O, Sr shares faces with 3 Sr, 4 La and 3 Te, an edge with 1 La, and corners with 2 Sr, 5 La and 2 Te. Through its 8 O, La1 shares faces with 3 Sr and 1 La, edges with 4 La and 1 Te, and corners with 2 Sr, 1 La and 4 Te. Through its 8 O, La2 shares faces with 1 Sr, 1 La and 1 Te, edges with 1 Sr, 4 La and 1 Te, and corners with 3 Sr, 3 La and 1 Te. Through its 6 O, Te shares faces with 3 Sr and 1 La, edges with 2 La, and corners with 2 Sr and 5 La.", "The formation energy is relative to fcc Sr (ferromagnetic in r²SCAN, unlike the real metal; the moments lower that metal by about 8 meV per Sr atom), double hcp La, trigonal Te and O₂ molecules.", "The relaxed crystal is itself among the listed phases, one built by analogy with a form of SrLa₂WO₇.", "No moments survive from a start with parallel spins.", "The band gap is indirect, from a point near k = (0.5, 0.14, 0) to Γ. The least direct gap lies at Γ. Here k is in the reciprocal axes of the conventional cell."]}, "run_times": {"relaxation_and_ground_state": ["The learned potential PET-MAD, first guess at the structure, which DFT may not use (44 atoms): 14 s on 4 vCPUs (AMD EPYC).", "r²SCAN single point, 2 runs (44 atoms): 16 s (18 k-points, spin-polarised) and 26 s (72 k-points) on 16 vCPUs (AMD EPYC).", "r²SCAN single point (44 atoms, 12 k-points): 22 s on 4 vCPUs (AMD EPYC).", "r²SCAN relaxation (44 atoms, 18 k-points, 6 steps): 20 s on 16 vCPUs (AMD EPYC).", "r²SCAN single point with band energies, 3 runs (44 atoms, 18 k-points): from 14 s (bands at 21 k-points) to 49 s (bands at 89 k-points) on 16 vCPUs (AMD EPYC), summing to 87 s.", "r²SCAN+SOC single point with band energies (44 atoms, 12 k-points, bands at 15 k-points): 59 s on 16 vCPUs (AMD EPYC).", "Together these used 58 vCPU-minutes."]}}